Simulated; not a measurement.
{"formula": "CsV2Br8", "space_group": "P-1", "property": "magnetic ground state among collinear orders", "method": {"name": "r²SCAN+U+rVV10 (U = 1 eV on V)", "program": "dft", "known_error": "On oxides and halides with a U in our tests, it told rightly whether a magnet has a net moment or is an antiferromagnet in 158 of 184, missed measured ordered moments by 0.3 μB on average, and gave an order to 10 of 11 that really have none. Its competing phases and elements may have used any of our builds. Put on one zero, their energies agreed within 0.13 meV per atom in nine of ten, but about one magnetic run in fifty ended in another state."}, "notes": ["The moments are spins alone, and a site's is that within a sphere whose radius is about 0.4 of its atom's shortest bond.", "A label such as Br2 counts that element's sites, in the structure's order.", "The polarisation is averaged over about 0.1 eV.", "With a U, an order of the d orbitals can distort a crystal far more than it really does."], "caution": "Some of these results are doubtful; see the notes after them.", "structure": {"cell": {"a": 6.701, "b": 6.754, "c": 8.643, "alpha": 75.17, "beta": 82.76, "gamma": 80.25}, "sites": [["Cs", "1a", 0, 0, 0], ["V", "2i", 0.2296, 0.3542, 0.3092], ["Br", "2i", 0.1004, 0.5708, 0.774], ["Br", "2i", 0.2267, 0.1106, 0.5532], ["Br", "2i", 0.3285, 0.6634, 0.3207], ["Br", "2i", 0.4388, 0.2169, 0.1107]], "relaxed_in": "r²SCAN+U+rVV10 (U = 1 eV on V)", "starting_structure": "a calculated one from the Alexandria database"}, "values": {"magnetic_order": "ferromagnetic", "kind_of_order_is_decided_in_this_method": false, "net_moment_μB_per_formula_unit": 3.0, "magnetisation_T": 0.094, "site_moments_μB": {"V": 1.48, "Br2": -0.05, "Br4": -0.03, "Br1": -0.03, "Br3": -0.05}, "spin_polarisation_at_fermi_level_percent": 100, "whole_band_gap_of_the_insulating_spin_eV": 3.68, "list_of_orders": [{"order": "parallel spins", "energy_meV_per_magnetic_atom": 0}, {"order": "spins opposed in none of the V–V pairs at 4.79 Å, none at 6.00 Å, all at 6.05 Å and half at 6.14 Å", "energy_meV_per_magnetic_atom": 3.6}, {"order": "spins opposed in none of the V–V pairs at 4.79 Å, none at 6.00 Å, all at 6.05 Å and all at 6.14 Å", "energy_meV_per_magnetic_atom": 4.4}, {"order": "spins opposed in none of the V–V pairs at 4.79 Å, all at 6.00 Å, none at 6.05 Å and half at 6.14 Å", "energy_meV_per_magnetic_atom": 4.8}, {"order": "spins opposed in all of the V–V pairs at 4.79 Å, none at 6.00 Å, all at 6.05 Å and none at 6.14 Å", "energy_meV_per_magnetic_atom": 24}]}, "ground_state": {"method": "r²SCAN+U+rVV10", "program": "dft", "energy_above_hull_meV_per_atom": 86}, "notes_on_the_results": {"notes": ["By their coarse meshes of k-points, the list's energies can be several meV off.", "The crystal's relaxation moved far from the starting structure.", "The crystal's relaxation began in space group C2/m with 11 atoms in the primitive cell, and didn't keep that symmetry.", "The magnetic order is undecided, since the lowest states are too close to rank with confidence. One of them has opposed spins and no net moment, and the values are for another.", "This is the lowest state found from 18 collinear starts. The list's distances and energies, per V, are from rougher runs with fewer k-points, on the structure relaxed from parallel spins. With the full k-points, and relaxed only where that promised a gain, the best other state lies 3.8 meV per V higher. The list leaves out further states, from +5.5 up.", "The electrons with a U may settle in several states, and this is the lowest that a search found in this cell. The orbitals with a U have less symmetry than the starting structure, and the atoms were free to follow.", "The ground state's Fermi level lies about 0.2 eV below a gap of about 1.3 eV, with 1 hole between them for every 11 atoms. It is a half-metal, with its gap in the minority spin.", "The crystal comes out as a metal with its U, which suits insulators: a U favours moments, and an order of charges or orbitals that would open a gap can be missed."]}}